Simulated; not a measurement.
{"formula": "Rb2MgSiS4", "space_group": "Fddd", "property": "electric field gradients and quadrupole couplings", "method": {"name": "r²SCAN+rVV10", "program": "dft", "known_error": "In our tests on 74 crystals, 83 quadrupole couplings of various elements lay typically 10% from the measured ones, and within 25% four times in five, though small ones can be far off."}, "notes": ["The gradients are for atoms at rest. Vzz is the tensor's principal value of largest size. A coupling is the size of eQVzz/h, for the isotope's tabulated quadrupole moment Q (Stone, IAEA, INDC(NDS)-0833, 2021).", "The remaining notes are on the crystal's structure and ground state.", "The gap in r²SCAN+rVV10 is typically 20 to 30% too narrow, by our tests."], "structure": {"origin_choice": 2, "cell": {"a": 5.804, "b": 13.172, "c": 23.694}, "sites": [["Rb", "16g", 0.125, 0.125, 0.303], ["Mg", "8a", 0.125, 0.125, 0.125], ["Si", "8b", 0.125, 0.125, 0.625], ["S", "32h", 0.0904, 0.2803, 0.824]], "relaxed_in": "r²SCAN+rVV10", "starting_structure": "a calculated one from the Alexandria database"}, "values": {"sites": {"Rb": {"Vzz_1e21_V_per_m2": 5.12, "asymmetry": 0.55, "isotope": "87Rb", "quadrupole_coupling_size_MHz": 16.5, "highest_NQR_line_MHz": 8.67}, "Mg": {"Vzz_1e21_V_per_m2": -0.95, "asymmetry": 0.4, "Vzz_axis": "along a", "isotope": "25Mg", "quadrupole_coupling_size_MHz": 4.59, "highest_NQR_line_MHz": 1.33}, "Si": {"Vzz_1e21_V_per_m2": 0.23, "asymmetry": 0.63}, "S": {"Vzz_1e21_V_per_m2": 10.5, "asymmetry": 0.2, "isotope": "33S", "quadrupole_coupling_size_MHz": 17.6, "highest_NQR_line_MHz": 8.86}}}, "ground_state": {"method": "r²SCAN+rVV10", "program": "dft", "energy_above_hull_meV_per_atom": 58, "magnetic_order": "none"}, "run_times": {"this_property": ["r²SCAN+rVV10 single point with electric field gradients (16 atoms, 120 k-points): 12 s on 16 vCPUs (Intel Xeon)."]}}